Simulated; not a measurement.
{"formula": "Sr4BiI5", "space_group": "C2/m", "property": "point defect", "of": {"defect": "interstitial Sr"}, "method": {"name": "r²SCAN+rVV10 supercell at one k-point, searched from several starting structures in PBEsol, corrected for its size, and set against HSE06's band edges", "program": "VASP 6.6.1, with our DFT code for the band edges and the permittivity, and pydefect 0.10.1 for the correction"}, "notes": ["Charges from +2 to −4 were calculated, in a supercell of 50 atoms whose images lie 12.5 Å apart. There, at one mean-value k-point, away from Γ, VASP relaxed 18 defect structures with PBEsol, and then, with r²SCAN+rVV10, the best at each charge that the defect held. A relaxation stops, often at its first step in the second functional, once it is predicted to gain under 4 meV more in the first or 8 meV in the second, and that gain is counted. One that runs out of steps may have up to 50 meV left. The size correction (after Kumagai and Oba) uses a static permittivity of 6.2 to 8.0 by axis.", "Only its likeliest places were calculated, so a lower one may have been missed. Only the nearest neighbours are listed, so longer bonds may be left out.", "The remaining notes are on the crystal's structure and ground state.", "Without spin–orbit coupling, the gap in r²SCAN+rVV10 of a compound of Pb, Bi or Po can be far wider than the real one, as it is in PbTe and Bi₂Te₃.", "With spin–orbit coupling a gap in r²SCAN+rVV10 is usually too narrow, so it needn't be nearer the real one than the gap without."], "caution": "Some of these results are doubtful; see the notes after them.", "values": {"host_band_gap_eV": 1.99, "stable_charges": [2, 1], "further_charges_may_be_stable": true, "transition_levels": [{"charges": "+2/+1", "above_valence_band_eV": null, "below_conduction_band_eV": null}], "formation_energy_with_fermi_level_at_valence_band_top_eV": {"+2": -2.15, "+1": null}, "formation_energy_with_fermi_level_in_mid_gap_eV": -0.17, "growth_for_these_energies": {"favours_the_defect": "most", "chemical_potentials_from_elements_at_0_K_eV": {"Sr": 0.0}, "in_equilibrium_with": ["the phases into which the crystal would decompose, in its place", "elemental Sr"]}, "opposite_growth": {"chemical_potentials_from_elements_at_0_K_eV": {"Sr": -1.92}, "in_equilibrium_with": ["the phases into which the crystal would decompose, in its place", "solid SrI₂ from the Materials Project", "solid Sr₃BiI₃ from Alexandria", "solid SrBiI from Alexandria"], "adds_to_formation_energy_eV": 1.92}, "unpaired_electrons": {"+2": 0, "+1": 1}}, "structure": {"cell": {"a": 20.584, "b": 4.78, "c": 9.294, "beta": 106.03}, "sites": [["Sr", "4i", 0.1651, 0, 0.1063], ["Sr", "4i", 0.4955, 0, 0.7559], ["Bi", "2a", 0, 0, 0], ["I", "2c", 0, 0, 0.5], ["I", "4i", 0.3322, 0, 0.1509], ["I", "4i", 0.3278, 0, 0.6485]], "relaxed_in": "r²SCAN+rVV10", "starting_structure": "a calculated one from the Open Quantum Materials Database"}, "ground_state": {"method": "r²SCAN+rVV10", "program": "our DFT code", "energy_above_hull_meV_per_atom": 7, "magnetic_order": "none"}, "repeats": [{"of": "the study of a defect", "report": ["Where the record gives no value, any figure that this repeat has for it isn't a value either.", "With r²SCAN+rVV10, our DFT code recomputed the charge states that are stable or nearly so, on VASP's structures, with its own PAW files and elemental energies. The conditions of growth, the permittivity and HSE06's shift of the band edges weren't recomputed. Our DFT code's orbitals weren't examined, so VASP's runs decide which states count, and which of them move with a band edge. VASP's values are in brackets. Counting from the valence-band top, it has (+2/+1) at 1.17 eV (1.17 eV); (+1/0) not settled (not settled). The defect's formation energy in mid-gap is −0.22 eV (−0.17 eV), and its cost there from its element is −0.22 eV (−0.17 eV), and its emission peaks at 0.34 eV (0.36 eV). The band is 0.49 eV wide (0.49 eV) at 300 K, but that keeps the phonons' energy from VASP's forces. The light is that of the transition that was picked from VASP's levels, and its relaxation is 0.83 eV (0.82 eV).", "The light's figures are only for information in both codes.", "The repeat doesn't remove any doubt that the notes give."], "run_times": {"this_calculation": ["Our DFT code, r²SCAN+rVV10 single point, 3 runs (1 k-point): from 51 s (50 atoms) to 96 s (51 atoms, charged cell) on 4 vCPUs (Intel Xeon), summing to 3.5 min.", "pydefect, finite-size charge corrections, 2 runs: 2 s each on 4 vCPUs (Intel Xeon).", "Our DFT code, r²SCAN+rVV10 single point with band energies, 2 runs (10 atoms, 48 k-points): 32 s (bands at 4 k-points) and 41 s (bands at 15 k-points) on 4 vCPUs (Intel Xeon).", "Our DFT code, r²SCAN+rVV10 single point with band energies (10 atoms, 48 k-points, bands at 26 k-points): 10 s on 16 vCPUs (Intel Xeon).", "Together these used 22 vCPU-minutes."]}}], "notes_on_the_results": {"notes": ["Aligned by the mean electrostatic potential, HSE06's valence-band top lies 0.19 eV below r²SCAN+rVV10's, and its conduction-band bottom 0.18 eV above r²SCAN+rVV10's, whose gap is 1.61 eV with the supercell's settings. These values leave out spin–orbit coupling, which narrows the ground state's gap by 0.28 eV. Unless it is said below, a deep level stays put while those edges move, so its depth changes by that edge's shift.", "It isn't known whether the defect can turn negative.", "At a charge of +2, it has 6 I at 3.24 to 3.34 Å. At a charge of +1 the defect has the localised electron. 29% of its orbital is on one Sr, with 23% in all on two more Sr and 29% in all on four I, up to 5.5 Å away. The first Sr's 6 bonds to I, of 3.24 to 3.34 Å, change by between −0.01 and +0.06 Å. The Sr moves 0.30 Å relative to those neighbours.", "These energies put the crystal 7 meV per atom above its competing phases of other formulas, which is within the functional's error, so it is taken as level with them, which narrows the chemical potentials' range or fixes them.", "The following capture's numbers are only for information, and aren't settled, since the energy of one of its two charges isn't. At a charge of +1 the defect can capture a hole from the valence-band top, which frees 1.17 eV. The atoms then move, by 10.2 amu^½ Å in mass-weighted distance, and give 0.82 eV to phonons, so the emission peaks at 0.36 eV. Of that relaxation, 0.17 eV is the correction for the cell's size, mostly for the ions' polarisation beyond it. The motion and its forces are only those within the cell. By the forces that set off that motion, the phonons' mean energy is 11 meV, and so the Huang–Rhys factor is 72. That makes the band 0.23 eV wide at half its height in the cold, and 0.49 eV at 300 K. The two states' parabolas cross 0.04 eV up, which is the classical barrier to capture without light. Any error in HSE06's gap passes into these energies.", "These further numbers aren't settled. A state at a charge of 0 isn't counted, since this method can't put a further, loosely held electron on the same footing as the trapped first one. If it is counted, then by r²SCAN+rVV10's own states, at +2, +1, 0, −1, −2, −3 and −4, without the trapped one, (+1/0) lies 0.06 eV below the conduction-band bottom. A carrier in a wide orbital is counted from its band edge there, and moves with it from r²SCAN to HSE06. The energy of so spread an electron depends on the cell. At its one k-point, the perfect crystal's lowest empty level lies 0.23 eV above the conduction-band bottom.", "At a charge of +1 the electron is loosely trapped. In our tests such ones came out up to 1.1 eV deeper than in HSE06, so that charge's energy and levels aren't settled. Whether a charge more negative than +1 is stable isn't known, since that turns on an energy that this method can't give.", "These numbers aren't settled, and are only for information. With the Fermi level at the valence-band top, the formation energy came out at −0.98 eV at a charge of +1 and 0.90 eV or less at 0. A bound isn't a run's energy, but that of the next charge with a weakly bound carrier added. A localised carrier's energy is from an orbital of the distorted cell without it, and moves with its band edge from r²SCAN to HSE06. Counted from the valence-band top, the runs put the level (+2/+1) at 1.17 eV.", "I₂ is taken as no richer than at 1000 K and 1 bar, and all else is at 0 K. With the Fermi level less than 1.08 eV above the valence-band top its energy is below zero, so it would form until it had pushed the Fermi level back."], "on_the_method": {"known_error": "This sort of defect wasn't checked systematically, but donors' levels deeper than 0.1 eV were 0.4 eV from measured ones on average, and anion vacancies' 0.6 eV; formation energies were 0.5 eV off for Schottky and Frenkel pairs, nearly all in halides, and a like calculation of neutral oxygen vacancies was 0.8 eV off."}}, "run_times": {"this_property": ["Our DFT code, r²SCAN single point, 2 runs (10 atoms): 7 s (24 k-points) and 32 s (96 k-points) on 4 vCPUs.", "Our DFT code, r²SCAN single point with band energies (10 atoms, 24 k-points, bands at 74 k-points): 14 s on 16 vCPUs (Intel Xeon).", "Our DFT code, r²SCAN single point with band energies, 2 runs (10 atoms): 13 s (48 k-points, bands at 4 k-points) and 30 s (24 k-points, bands at 37 k-points) on 4 vCPUs (Intel Xeon).", "Our DFT code, HSE06 single point with band energies (10 atoms, 30 k-points, bands at 2 k-points): 2.5 min on 16 vCPUs (Intel Xeon).", "Our DFT code, r²SCAN DFPT Γ-point phonons, permittivity and Born charges with their ground state (10 atoms, 36 k-points, further k-points of its own for the field's response): 2.2 min on 16 vCPUs (Intel Xeon).", "pydefect, finite-size charge corrections, 30 runs: 2 to 6 s each on 4 vCPUs, summing to 78 s.", "Its runs, timed or not, include those on the perfect crystal, and any on an element, but not those behind its hull of competing phases."]}}